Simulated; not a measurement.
{"formula": "Cr2PdPt5", "space_group": "Pbam", "property": "electric field gradients and quadrupole couplings", "method": {"name": "r²SCAN", "program": "our DFT code", "known_error": "These runs use our DFT code's usual PAW data, as the ground state did."}, "notes": ["The gradients are for atoms at rest. Vzz is the tensor's principal value of largest size. A coupling is the size of eQVzz/h, for the isotope's tabulated quadrupole moment Q (Stone, IAEA, INDC(NDS)-0833, 2021). A site's number counts its element's sites in the structure's order.", "Spin–orbit coupling is left out, which can move the gradients at and beside Pt. In our tests it moved some heavy elements' by next to nothing, and Bi's in Bi₂Se₃ by over half.", "The gradients are those of the magnetic state, whose order, uneven filling of the orbitals or slight distortion can give a site a gradient or an asymmetry that the structure's symmetry forbids. Where it makes a site's atoms differ, the largest is given. An NQR line leaves out the hyperfine field of that order, which would split it.", "The remaining notes are on the crystal's structure and ground state.", "r²SCAN puts the magnetic metals Cr, Fe and Co too low in energy beside many of their compounds, so one that has been made can seem unstable, most of all where that element is among its competing phases.", "r²SCAN can give a metal moments that are too large, or that the real one lacks, and can choose the wrong order."], "caution": "Some of these results are doubtful; see the notes after them.", "values": {"sites": {"Cr": {"Vzz_1e21_V_per_m2": null}, "Pd": {"Vzz_1e21_V_per_m2": -3.04, "asymmetry": 0.26, "isotope": "105Pd", "quadrupole_coupling_size_MHz": 48.5, "highest_NQR_line_MHz": 14.4}, "Pt1": {"Vzz_1e21_V_per_m2": -5.08, "asymmetry": 0.22, "Vzz_axis": "at 45° to its shortest bond (to Pt)"}, "Pt2": {"Vzz_1e21_V_per_m2": -5.56, "asymmetry": 0.07, "Vzz_axis": "along c"}, "Pt3": {"Vzz_1e21_V_per_m2": -5.37, "asymmetry": 0.07, "Vzz_axis": "at 44° to its shortest bond (to Pd)"}}}, "structure": {"cell": {"a": 5.519, "b": 11.041, "c": 3.901}, "sites": [["Cr", "4g", 0.2509, 0.3747, 0], ["Pd", "2b", 0, 0, 0.5], ["Pt", "2d", 0, 0.5, 0.5], ["Pt", "4g", 0.253, 0.1251, 0], ["Pt", "4h", -0.0029, 0.7507, 0.5]], "relaxed_in": "r²SCAN", "starting_structure": "a guess, made by putting other elements into another crystal's structure, and relaxing or resizing it with learned potentials"}, "ground_state": {"method": "r²SCAN", "program": "our DFT code", "energy_above_hull_meV_per_atom": 16, "magnetic_order": "antiferromagnetic"}, "notes_on_the_results": {"notes": ["In 10²¹ V/m², Vzz comes out as +0.1 (asymmetry 0.30) at Cr. That isn't given as a value, since it changes much with the k-points.", "By Löwdin's projections in our DFT code, Pt1's d orbitals hold 8.99 electrons, and dxy + dx²−y² − (dxz + dyz)/2 − dz² is +0.06, with z along the axis of Vzz; Pt2's d orbitals hold 8.99 electrons, and dxy + dx²−y² − (dxz + dyz)/2 − dz² is +0.06, with z along the axis of Vzz; Pt3's d orbitals hold 8.98 electrons, and dxy + dx²−y² − (dxz + dyz)/2 − dz² is +0.06, with z along the axis of Vzz. These counts move charge from anions to cations, so they compare only between sites with like neighbours, and to about 0.03 electron. A positive imbalance makes Vzz more positive, but uneven p orbitals, which aren't counted, often outweigh it.", "The gradient at Pd, Pt1, Pt2 and Pt3 is what is left of large parts that cancel. In our repeats of gradients over 0.3 × 10²¹ V/m² that passed our other checks, our DFT code's and VASP's sizes differed by over a quarter at 3 of 36 sites of Pd.", "At Pd, a coarser mesh of k-points may change the gradient by up to a quarter, or by 0.04 × 10²¹ V/m² where it is small.", "We haven't compared a gradient at Pt1, Pt2 and Pt3 with measurement, so the known error doesn't cover it."]}, "run_times": {"this_property": ["Our DFT code, r²SCAN single point with electric field gradients (32 atoms, 210 k-points, spin-polarised): 2.4 min on 16 vCPUs (Intel Xeon).", "Our DFT code, r²SCAN single point with electric field gradients on a coarser k-mesh as a check (32 atoms, 108 k-points, spin-polarised): 83 s on 16 vCPUs (Intel Xeon).", "Our DFT code, r²SCAN single point (32 atoms, 210 k-points, spin-polarised): 2.6 min on 16 vCPUs (AMD EPYC).", "Together these used 1.7 vCPU-hours."]}}